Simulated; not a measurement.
{"formula": "Ag3SiF7", "space_group": "Cm", "property": "second-order optical susceptibility", "method": {"name": "r²SCAN perturbation theory to third order, for the electrons at low frequency with the ions held", "program": "The DFT code, with our own scripts for the figures over directions", "known_error": "In our tests on 17 crystals with gaps over 1.5 eV in r²SCAN, a main entry was typically 15% from the one measured with infrared light and at worst 3 times it, in NaNO₂, and small entries were far rougher."}, "notes": ["The response has local fields but no excitons, and keeps r²SCAN's own gap, which is about 1.7 eV on its k-mesh, though a mesh can miss the band edges.", "d is half of χ⁽²⁾, in Voigt's notation with x along a, y along b and z normal to both. Symmetry, and Kleinman's at low frequency, gives the entries that aren't listed, and all change sign in the inverted crystal.", "A powder's d is Kurtz and Perry's root mean square over orientations, which ignores phase matching. The largest d is a size, without its sign.", "Miller's ratio is the powder's d over the cube of the mean linear susceptibility.", "The remaining notes are on the crystal's structure and ground state.", "r²SCAN puts Cu's and Ag's filled d levels too high, so such a compound's gap is typically 1 to 2 eV too narrow, and can close."], "caution": "The crystal's structure or ground state is in some doubt; see the notes after the results.", "values": {"powder_d_pm_per_V": 2.49, "largest_d_with_pump_and_harmonic_polarised_alike_pm_per_V": 5.82, "light_polarised_for_that_d": "at θ = 28° from z and φ = 180° from x", "d_pm_per_V": {"d33": 3.39, "d13": -2.9, "d12": 1.01, "d11": -1.0, "d31": 0.35, "d32": -0.21}, "refractive_indices_for_light_polarised": {"at θ = 71° from z and φ = 0° from x": 1.634, "along b": 1.688, "at θ = 19° from z and φ = 180° from x": 1.726}, "miller_ratio_pm_per_V": 0.405}, "structure": {"cell": {"a": 7.152, "b": 7.198, "c": 5.945, "beta": 111.52}, "sites": [["Ag", "2a", 0, 0, 0], ["Ag", "4b", 0.0599, 0.2254, 0.4437], ["Si", "2a", 0.5027, 0, 0.9668], ["F", "2a", -0.0767, 0, 0.5881], ["F", "2a", 0.3993, 0, 0.1877], ["F", "2a", 0.6093, 0, 0.7573], ["F", "4b", 0.168, 0.3337, 0.1284], ["F", "4b", 0.3427, 0.1677, 0.8193]], "relaxed_in": "r²SCAN", "starting_structure": "a calculated one from the Alexandria database"}, "ground_state": {"method": "r²SCAN", "program": "dft", "energy_above_hull_meV_per_atom": 26, "magnetic_order": "none"}, "notes_on_the_results": {"notes": ["The remaining notes are on the crystal's structure and ground state.", "The crystal's relaxation moved far from the starting structure."]}, "run_times": {"this_property": ["r²SCAN DFPT Raman tensors and χ⁽²⁾ with their ground state (11 atoms, 100 k-points, further k-points of its own for the field's response): 2.3 min on 16 vCPUs (AMD EPYC)."]}}